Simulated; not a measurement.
{"formula": "BaAsN", "space_group": "C2/m", "property": "electric field gradients and quadrupole couplings", "method": {"name": "r²SCAN+rVV10", "program": "dft", "known_error": "In our tests on 74 crystals, 83 quadrupole couplings of various elements lay typically 10% from the measured ones, and within 25% four times in five, though small ones can be far off."}, "notes": ["The gradients are for atoms at rest. Vzz is the tensor's principal value of largest size. A coupling is the size of eQVzz/h, for the isotope's tabulated quadrupole moment Q (Stone, IAEA, INDC(NDS)-0833, 2021)."], "caution": "Some of these results are doubtful; see the notes after them.", "values": {"sites": {"Ba": {"Vzz_1e21_V_per_m2": 9.7, "asymmetry": 0.74, "isotope": "137Ba", "quadrupole_coupling_size_MHz": 55.3, "highest_NQR_line_MHz": 30.1}, "As": {"Vzz_1e21_V_per_m2": 28.1, "asymmetry": 0.53, "Vzz_axis": "along b", "isotope": "75As", "quadrupole_coupling_size_MHz": 211, "highest_NQR_line_MHz": 110}, "N": {"Vzz_1e21_V_per_m2": 7.13, "asymmetry": 0.54, "isotope": "14N", "quadrupole_coupling_size_MHz": 3.52, "highest_NQR_line_MHz": 3.12}}}, "structure": {"cell": {"a": 16.387, "b": 4.512, "c": 4.461, "beta": 94.96}, "sites": [["Ba", "4i", 0.1354, 0, 0.4647], ["As", "4i", 0.2883, 0, 0.0117], ["N", "4i", 0.023, 0, 0.9074]], "relaxed_in": "r²SCAN+rVV10", "starting_structure": "a calculated one from the Alexandria database"}, "ground_state": {"method": "r²SCAN+rVV10", "program": "dft", "energy_above_hull_meV_per_atom": 87, "magnetic_order": "none"}, "notes_on_the_results": {"notes": ["By Löwdin's projections, As's p orbital along the axis of Vzz holds 0.89 electrons, and the two across it 1.35 each on average. These counts move charge from anions to cations, so they compare only between sites with like neighbours, and to about 0.03 electron. In our tests such counts followed large changes of a gradient, but not always those of about 10%.", "At Ba and N, a coarser mesh of k-points may change the gradient by up to a quarter, or by 0.04 × 10²¹ V/m² where it is small."]}, "run_times": {"this_property": ["r²SCAN+rVV10 single point with electric field gradients, 2 runs (6 atoms): 11 s (1,120 k-points) and 14 s (2,500 k-points) on 16 vCPUs (AMD EPYC).", "r²SCAN+rVV10 single point (6 atoms, 540 k-points): 9 s on 16 vCPUs (Intel Xeon).", "Together these used 9.1 vCPU-minutes."]}}